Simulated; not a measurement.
{"formula": "RbHg3Br7", "space_group": "C2/m", "property": "Bader charges", "method": {"name": "r²SCAN+rVV10, with Bader's analysis of the density", "program": "our DFT code", "known_error": "In our tests on over 100 crystals, our DFT code's and VASP's mean charges of an element differed by 0.01 e in the median, and by about 0.3 e at most, in perchlorates, where our DFT code's match a calculation with all the electrons."}, "notes": ["Sites are numbered by element in the order of the structure's list, and are given only where an element's atoms differ by 0.05 e or more.", "A Bader charge is not an oxidation state: in a salt it's usually smaller, and in an alloy it also counts how the atoms share the space.", "Our own script averages the atoms' charges, and gives any maximum of the density on a bond between two like atoms of a non-metal or metalloid to those atoms.", "The values leave out spin–orbit coupling.", "The remaining notes are on the crystal's structure and ground state.", "The gap of a halide in r²SCAN+rVV10 is typically 25 to 35% too narrow, by our tests."], "structure": {"cell": {"a": 9.218, "b": 11.412, "c": 6.67, "beta": 95.72}, "sites": [["Rb", "2a", 0, 0, 0], ["Hg", "2b", 0, 0.5, 0], ["Hg", "4h", 0, 0.2627, 0.5], ["Br", "2c", 0, 0, 0.5], ["Br", "4i", 0.3432, 0, 0.2802], ["Br", "8j", 0.1615, 0.2838, 0.2221]], "relaxed_in": "r²SCAN+rVV10", "starting_structure": "a calculated one from the Alexandria database"}, "values": {"mean_charges_e": {"Rb": 0.87, "Hg": 0.72, "Br": -0.43}, "charges_of_unlike_sites_e": {"Br1": -0.63, "Br2": -0.39, "Br3": -0.4}, "mean_basin_volumes_Å3": {"Rb": 29.9, "Hg": 24.0, "Br": 35.3}}, "ground_state": {"method": "r²SCAN+rVV10", "program": "our DFT code", "energy_above_hull_meV_per_atom": 24, "magnetic_order": "none"}, "run_times": {"this_property": ["Our DFT code, r²SCAN+rVV10 single point with Bader charges (11 atoms, 120 k-points): 6 s on 16 vCPUs (AMD EPYC)."]}}